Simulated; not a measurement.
{"formula": "Li2SeCl6", "space_group": "R-3", "property": "effective masses", "method": {"name": "r²SCAN+rVV10 without spin–orbit coupling or phonons, as the bare bands' conductivity masses, averaged over each edge's carriers at 300 K", "program": "The DFT code and BoltzTraP2 26.3.1"}, "notes": ["A carrier's mass is the harmonic mean over directions.", "The distance to the next band is the least at one k-point, among the states within 0.1 eV of the edge.", "Coordinates of k are in the reciprocal axes of the conventional cell.", "The remaining notes are on the crystal's structure and ground state.", "The gap of a halide in r²SCAN+rVV10 is typically 25 to 35% too narrow, by our tests."], "caution": "Some of these results are doubtful; see the notes after them.", "values": {"electron_mass_mₑ": 3.8, "electron_masses_by_direction_mₑ": {"in the ab plane": 5.5, "along c": 2.3}, "electron_density_of_states_mass_mₑ": 9.5, "effective_density_of_conduction_states_at_300_K_per_cm3": 7.4e+20, "conduction_bottom_at": "zone-boundary point k = (0.5, 0, 0.5)", "distance_to_the_next_conduction_band_eV": 0.0, "hole_mass_mₑ": 5.2, "hole_masses_by_direction_mₑ": {"in the ab plane": 4.0, "along c": 13}, "hole_density_of_states_mass_mₑ": 15, "effective_density_of_valence_states_at_300_K_per_cm3": 1.5e+21, "valence_top_at": "near k = (0, 0.25, 0.6)", "distance_to_the_next_valence_band_eV": 0.34}, "structure": {"cell": {"a": 6.22, "c": 17.379}, "sites": [["Li", "6c", 0, 0, 0.3322], ["Se", "3a", 0, 0, 0], ["Cl", "18f", -0.0032, 0.3173, 0.9204]], "relaxed_in": "r²SCAN+rVV10", "starting_structure": "a calculated one, made by putting other elements into a structure from the Materials Project or the Crystallography Open Database and relaxing it with the learned potential PET-OMat"}, "ground_state": {"method": "r²SCAN+rVV10", "program": "dft", "energy_above_hull_meV_per_atom": 15, "magnetic_order": "none"}, "notes_on_the_results": {"notes": ["With spin–orbit coupling the conduction bottom is at Γ, so the electrons' masses may differ from these."], "on_the_method": {"known_error": "We have no test on bands as narrow as its electrons' and holes', whose masses depend strongly on the functional, and whose real carriers often hop as small polarons."}}, "run_times": {"this_property": ["r²SCAN+rVV10 single point with band energies, 2 runs (9 atoms, 4×4×4 k-mesh): 7 s (bands at 1 k-point) and 11 s (bands at 56 k-points) on 4 vCPUs (Intel Xeon).", "r²SCAN+rVV10 single point with band energies, 4 runs (9 atoms, 4×4×4 k-mesh): from 7 s (bands at 292 k-points) to 10 s (bands at 265 k-points) on 16 vCPUs (Intel Xeon), summing to 34 s.", "BoltzTraP2, band interpolation and Boltzmann transport (9 atoms, 6 bands, 573 irreducible k-points): 7 s on 4 vCPUs (AMD EPYC).", "Together these used 11 vCPU-minutes."]}}